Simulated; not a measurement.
{"material": "amorphous SiO₂/largely crystalline HfO₂ with an oxide layer of Pr, at 3.6×10¹⁴ cations/cm²", "family": "thinner and thicker dipole layers between amorphous silica and largely crystalline hafnia", "design": {"dopant": "Pr", "codopant": null, "share": 50, "cations": 4}, "added_cations_1e14_per_cm2": {"Pr": 3.63}, "method": "Learned potentials made this structure. NEP89 quenched the two films, and PET-MAD relaxed them, and then, with every mass set to 25 u, melted the middle of the stack at 5000 K, held it at 3200 K for 4.5 ps, cooled it to 1400 K in 9 ps and then to 100 K, and relaxed it. r²SCAN in our DFT code at 500 eV (PAW, Γ point, dipole correction) then relaxed it for up to 12 steps, towards 0.12 eV/Å. Atoms tagged 0 stayed where the potentials put them, and those tagged 2 moved as one body. The undoped stacks' and crystalline oxides' values were calculated beforehand in our DFT code, with the same PAW files. A threshold shift is the vacuum step of a blank, which is the same stack with a layer of HfO₂, less this stack's. The learned potential is poor for open 4f shells, so it melted La in place of Pr, and only the DFT relaxation tells the two apart. There Pr is trivalent, with its 4f electrons held in the core, so their levels are left out of the gap. The blank's layer has as many cations as this one. What HSE06 adds to the blank is taken from a blank with eight. No cell was tested for whether bonds still join the silica to the hafnia.", "check_against_measurements": "At this dose the method failed its check. With La, Al and Y, mean shifts from the blank were 0.165 V off, where predicting no shift gives 0.166, though the three came out in the measured order. From the stack with no layer, which wasn't the check's zero, they were 0.05 V off. The measured values were interpolated or scaled from other doses, and the other elements and quantities are unchecked at this one. No measured shift was compared for Pr.", "limits": "There is no silicon channel, gate metal or fixed charge, and the layer was put at the interface by hand. The potentials have no explicit long-range electrostatics. PET-MAD's energies favour large dipoles more than r²SCAN's do, so it probably exaggerates differences between layers. The slab's free faces can set its gap. The melt's height is fixed by an assumed volume for each oxide, which the added thickness mostly repeats.", "note": "This is one small glass. Its step scatters from glass to glass by 0.6 to 1.2 V, depending on the layer, so only the mean of many is a prediction. A state's shares are as our DFT code divides it among the atoms, and another division would give other shares.", "caution": "Some of these results are doubtful; see the notes after them.", "zero_of_the_shifts": "The blank only adds HfO₂ to HfO₂, which should shift nothing, yet its vacuum step lies 0.21 ± 0.05 V from that of the stack with no layer, for an unknown cause. So the zero of these shifts is unsure by about that much, and those from the blank were mostly more negative than the measured ones.", "threshold_shift_of_all_cells_V": {"mean": -0.309, "standard_error": 0.072, "cells": 127, "mean_from_the_stack_with_no_layer": -0.095}, "r2SCAN": {"vacuum_step_hafnia_less_silica_eV": 0.197, "slab_gap_eV": 3.695, "highest_filled_state_shares": {"O": 0.95, "Si": 0.0, "Hf": 0.04, "Pr": 0.0}, "lowest_empty_state_shares": {"O": 0.68, "Si": 0.16, "Hf": 0.04, "Pr": 0.12}, "threshold_shift_V": -2.116, "largest_force_left_eV_per_angstrom": 0.066, "dopants": {"Pr": {"effective_coordination_number": 4.78, "oxygen_bond_angstrom": 2.355, "share_of_its_oxygens_on_Si": 0.22, "share_of_its_oxygens_on_Hf": 0.94}}, "Si_O_Si_bridges": 44, "oxygens_on_one_Si": 8, "O_O_bonds": 0}, "structure_from_the_learned_potentials": {"cell_angstrom": [10.5, 10.5, 28.0], "elements": "O O O O O O O O Si O Si O O O Si O Si O O Si O Si O O Si Si Si O O O Si O O O Si O Si O O O Si O O O O O O O O Si Si Si Si O Si O O O O Si O O Si O Si O Si O O O Si Si Hf O O Hf Hf O O O O Hf O O O O O Hf O Hf O O O O Hf O O Hf O Hf O Hf O O O O O O Hf O O O O Hf Hf Hf O Hf O O Hf O O O Hf O Hf O O O Hf Hf O O Hf O Hf O O O Hf O Hf O O Pr O O Pr O Pr O O Pr", "tags": "0010101011011011001010000001111001010101011010001010001011110011101010112121222212122121111211212112121222112222121121221121221221221121111212111111111111", "positions_angstrom": [[5.346, 7.885, 5.499], [6.791, 5.822, 5.9], [6.137, 0.592, 10.191], [0.037, 2.566, 6.715], [6.582, 3.191, 14.314], [3.437, 4.273, 8.134], [9.351, 3.848, 15.258], [1.665, 0.792, 5.747], [3.639, 8.84, 11.169], [8.296, 2.04, 10.407], [1.586, 2.216, 6.509], [7.175, 4.924, 9.827], [9.98, 9.78, 12.532], [2.336, 8.826, 7.246], [7.677, 0.721, 9.593], [1.785, 3.573, 9.919], [7.77, 0.373, 6.348], [4.191, 5.452, 5.876], [5.551, 4.194, 12.001], [1.474, 7.513, 7.722], [5.108, 1.74, 12.386], [8.383, 5.905, 6.169], [7.542, 0.557, 7.944], [5.347, 9.317, 7.696], [9.937, 8.491, 5.959], [5.214, 8.133, 8.81], [2.143, 9.734, 5.885], [8.169, 4.184, 12.077], [6.803, 6.398, 12.018], [3.878, 8.346, 9.66], [0.281, 0.591, 16.584], [5.153, 6.782, 7.895], [8.458, 3.424, 8.035], [4.011, 3.372, 14.173], [2.932, 2.97, 8.949], [4.941, 8.312, 12.043], [5.375, 6.476, 6.298], [7.659, 8.773, 12.015], [8.534, 5.994, 7.795], [0.516, 0.596, 14.947], [9.028, 3.075, 6.537], [10.464, 3.189, 11.62], [9.906, 4.866, 9.706], [8.937, 9.77, 6.049], [1.11, 5.719, 11.399], [9.098, 7.178, 5.423], [3.725, 9.862, 5.444], [1.899, 6.135, 6.942], [8.706, 10.034, 10.059], [8.52, 4.809, 8.905], [6.428, 7.883, 11.49], [2.922, 4.879, 6.703], [5.168, 9.394, 6.067], [10.449, 7.977, 7.414], [9.133, 9.14, 11.346], [0.84, 8.941, 5.18], [6.426, 7.984, 9.87], [10.064, 9.627, 16.851], [10.06, 7.856, 10.897], [5.314, 3.139, 13.256], [6.382, 10.398, 5.634], [2.355, 1.893, 7.896], [1.077, 7.257, 10.83], [4.061, 2.245, 9.888], [8.91, 2.726, 11.791], [8.192, 1.866, 5.84], [4.771, 1.172, 10.889], [2.261, 3.598, 5.912], [1.546, 7.203, 9.294], [8.988, 4.465, 5.685], [0.593, 4.336, 10.671], [6.883, 4.891, 11.416], [3.941, 2.394, 22.394], [8.298, 8.099, 14.746], [2.652, 4.147, 22.764], [5.575, 0.512, 17.509], [1.275, 4.146, 21.295], [0.153, 9.396, 20.998], [7.933, 5.889, 20.804], [7.928, 9.391, 20.803], [4.078, 6.157, 17.348], [3.938, 9.394, 22.395], [6.668, 0.774, 19.176], [5.406, 5.895, 20.997], [5.092, 7.644, 22.816], [6.806, 4.188, 19.137], [2.679, 9.394, 20.812], [8.223, 2.163, 15.045], [9.23, 4.03, 18.414], [0.044, 4.159, 16.906], [5.546, 7.582, 14.952], [7.897, 7.643, 22.756], [9.211, 0.512, 19.015], [8.161, 0.14, 14.922], [1.275, 7.647, 21.296], [9.501, 6.014, 16.725], [2.647, 0.644, 22.766], [2.456, 9.508, 18.6], [1.631, 7.616, 19.098], [3.943, 5.894, 22.392], [1.3, 4.116, 19.064], [6.526, 4.146, 21.29], [1.841, 0.549, 17.067], [10.338, 7.647, 22.82], [5.094, 4.145, 22.817], [2.649, 7.647, 22.768], [9.437, 7.671, 18.568], [6.988, 5.73, 16.89], [9.186, 9.394, 22.387], [2.683, 5.898, 20.811], [0.156, 2.397, 20.998], [5.402, 9.397, 21.0], [4.151, 1.958, 17.332], [9.188, 2.396, 22.388], [2.496, 2.481, 18.539], [9.853, 9.419, 14.469], [5.089, 0.646, 22.819], [8.279, 2.2, 18.693], [7.896, 0.647, 22.752], [10.336, 0.645, 22.816], [0.353, 7.561, 17.02], [6.98, 9.456, 17.146], [7.899, 4.148, 22.765], [5.132, 0.103, 15.483], [6.519, 0.646, 21.287], [7.93, 2.403, 20.804], [8.257, 9.265, 18.754], [0.158, 5.897, 21.003], [10.34, 4.144, 22.818], [1.651, 0.738, 19.316], [1.273, 0.646, 21.294], [9.188, 5.893, 22.39], [3.792, 4.033, 18.89], [9.822, 1.892, 16.895], [6.522, 7.646, 21.286], [4.316, 9.792, 18.369], [2.652, 5.715, 18.675], [6.96, 7.594, 19.198], [0.48, 7.842, 14.991], [2.681, 2.392, 20.812], [8.061, 5.928, 18.577], [5.403, 2.397, 20.999], [6.632, 9.203, 15.227], [1.468, 5.801, 16.965], [2.284, 8.472, 16.823], [3.385, 7.11, 15.473], [8.712, 1.877, 13.1], [7.105, 2.119, 16.936], [3.029, 1.522, 15.215], [2.221, 8.168, 11.64], [7.977, 5.865, 14.886], [1.812, 3.104, 16.651], [3.696, 10.459, 11.202], [5.413, 4.121, 17.296]]}, "structure_after_r2SCAN": {"cell_angstrom": [10.5, 10.5, 28.0], "elements": "O O O O O O O O Si O Si O O O Si O Si O O Si O Si O O Si Si Si O O O Si O O O Si O Si O O O Si O O O O O O O O Si Si Si Si O Si O O O O Si O O Si O Si O Si O O O Si Si Hf O O Hf Hf O O O O Hf O O O O O Hf O Hf O O O O Hf O O Hf O Hf O Hf O O O O O O Hf O O O O Hf Hf Hf O Hf O O Hf O O O Hf O Hf O O O Hf Hf O O Hf O Hf O O O Hf O Hf O O Pr O O Pr O Pr O O Pr", "tags": "0010101011011011001010000001111001010101011010001010001011110011101010112121222212122121111211212112121222112222121121221121221221221121111212111111111111", "positions_angstrom": [[5.346, 7.885, 5.499], [6.791, 5.822, 5.9], [6.129, 0.569, 10.165], [0.037, 2.566, 6.715], [6.558, 3.142, 14.254], [3.437, 4.273, 8.134], [9.294, 3.586, 15.066], [1.665, 0.792, 5.747], [3.637, 8.835, 11.146], [8.27, 2.074, 10.339], [1.586, 2.216, 6.509], [7.166, 4.892, 9.81], [10.025, 9.696, 12.46], [2.336, 8.826, 7.246], [7.672, 0.724, 9.585], [1.772, 3.56, 9.914], [7.77, 0.373, 6.348], [4.191, 5.452, 5.876], [5.513, 4.171, 11.987], [1.474, 7.513, 7.722], [5.1, 1.706, 12.35], [8.383, 5.905, 6.169], [7.542, 0.557, 7.944], [5.347, 9.317, 7.696], [9.937, 8.491, 5.959], [5.214, 8.133, 8.81], [2.143, 9.734, 5.885], [8.137, 4.16, 12.08], [6.78, 6.372, 11.967], [3.871, 8.334, 9.638], [0.2, 0.334, 16.361], [5.153, 6.782, 7.895], [8.458, 3.424, 8.035], [3.97, 3.305, 14.148], [2.932, 2.97, 8.949], [4.97, 8.344, 11.983], [5.375, 6.476, 6.298], [7.677, 8.754, 11.937], [8.534, 5.994, 7.795], [0.449, 0.352, 14.738], [9.028, 3.075, 6.537], [10.43, 3.179, 11.625], [9.903, 4.86, 9.704], [8.937, 9.77, 6.049], [1.104, 5.704, 11.399], [9.098, 7.178, 5.423], [3.725, 9.862, 5.444], [1.899, 6.135, 6.942], [8.726, 10.053, 10.02], [8.52, 4.809, 8.905], [6.442, 7.864, 11.446], [2.922, 4.879, 6.703], [5.168, 9.394, 6.067], [10.449, 7.977, 7.414], [9.153, 9.118, 11.277], [0.84, 8.941, 5.18], [6.443, 7.962, 9.829], [9.983, 9.362, 16.584], [10.054, 7.821, 10.792], [5.274, 3.095, 13.238], [6.382, 10.398, 5.634], [2.355, 1.893, 7.896], [1.074, 7.238, 10.808], [4.068, 2.246, 9.868], [8.872, 2.694, 11.759], [8.192, 1.866, 5.84], [4.767, 1.153, 10.86], [2.261, 3.598, 5.912], [1.57, 7.17, 9.279], [8.988, 4.465, 5.685], [0.58, 4.318, 10.679], [6.849, 4.857, 11.397], [3.752, 2.076, 22.162], [8.125, 7.832, 14.516], [2.462, 3.829, 22.532], [5.411, 0.239, 17.243], [1.086, 3.828, 21.062], [-0.036, 9.078, 20.766], [7.744, 5.571, 20.572], [7.738, 9.073, 20.571], [3.935, 5.823, 17.128], [3.748, 9.076, 22.163], [6.495, 0.442, 18.932], [5.217, 5.577, 20.765], [4.902, 7.326, 22.584], [6.624, 3.881, 18.903], [2.49, 9.076, 20.58], [8.153, 1.899, 14.941], [9.057, 3.718, 18.221], [-0.071, 3.882, 16.763], [5.301, 7.368, 14.687], [7.708, 7.325, 22.524], [9.027, 0.193, 18.758], [8.028, -0.107, 14.721], [1.085, 7.329, 21.064], [9.371, 5.713, 16.581], [2.457, 0.326, 22.534], [2.303, 9.225, 18.38], [1.452, 7.302, 18.845], [3.754, 5.576, 22.16], [1.134, 3.798, 18.804], [6.337, 3.828, 21.057], [1.757, 0.295, 16.855], [10.149, 7.329, 22.588], [4.904, 3.827, 22.585], [2.46, 7.329, 22.536], [9.235, 7.428, 18.331], [6.837, 5.436, 16.651], [8.997, 9.076, 22.155], [2.494, 5.58, 20.579], [-0.034, 2.079, 20.766], [5.213, 9.078, 20.767], [4.008, 1.697, 17.075], [8.998, 2.077, 22.156], [2.356, 2.161, 18.315], [9.71, 9.129, 14.35], [4.9, 0.328, 22.587], [8.107, 1.895, 18.5], [7.707, 0.329, 22.52], [10.147, 0.327, 22.584], [0.209, 7.277, 16.86], [6.772, 9.158, 16.879], [7.71, 3.83, 22.533], [4.969, -0.112, 15.208], [6.33, 0.328, 21.055], [7.74, 2.085, 20.572], [8.008, 8.978, 18.536], [-0.031, 5.579, 20.771], [10.151, 3.826, 22.586], [1.444, 0.432, 19.084], [1.083, 0.328, 21.062], [8.998, 5.575, 22.158], [3.633, 3.715, 18.676], [9.688, 1.6, 16.67], [6.332, 7.328, 21.054], [4.144, 9.583, 18.167], [2.521, 5.393, 18.457], [6.756, 7.278, 18.961], [0.313, 7.51, 14.795], [2.492, 2.074, 20.58], [7.878, 5.629, 18.349], [5.214, 2.078, 20.767], [6.444, 8.934, 14.961], [1.335, 5.511, 16.745], [2.128, 8.208, 16.604], [3.168, 6.772, 15.267], [8.605, 1.736, 12.965], [6.946, 1.842, 16.725], [2.876, 1.323, 14.995], [2.225, 8.149, 11.612], [7.931, 5.54, 14.712], [1.674, 2.818, 16.42], [3.668, 10.456, 11.153], [5.258, 3.821, 17.051]]}, "notes_on_the_results": {"known_limit": "Where our DFT code holds a lanthanide's 4f shell in the core, it uses pslibrary's PAW files with an added f projector. That projector was set by agreement with VASP, so a repeat in VASP isn't wholly independent. "}, "run_times": ["melt and quench of 2 cells with the learned potential PET-MAD, 64 runs (154 atoms): 2,975 to 7,373 s each on 4 vCPUs (AMD EPYC, Intel Xeon).", "r²SCAN relaxation in our DFT code, 128 runs (154 atoms): 126 to 710 s each on 16 vCPUs (AMD EPYC, Intel Xeon).", "HSE06 single point in our DFT code, 4 runs (154 atoms): 412 to 942 s each on 16 vCPUs (AMD EPYC, Intel Xeon)."]}